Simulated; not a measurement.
{"formula": "Ag2HgSiS4", "space_group": "I-42m", "property": "lattice thermal conductivity", "of": {"temperature_K": 600}, "method": {"name": "the phonons' Boltzmann equation with three-phonon, four-phonon and isotope scattering, and wave-like tunnelling between branches, on forces from r²SCAN", "program": "The DFT code, phono3py 4.13 and FourPhonon 1.3, with our own scripts for the force constants", "known_error": "In our tests near 300 K, some in PBEsol, crystals that were too anharmonic for this method or had imaginary modes came out at 0.3 to 4 times the measured value."}, "notes": ["The crystal is taken as perfectly ordered, and any mixing of its elements on one kind of site, as in a solid solution, would usually lower the conductivity, and greatly if their masses differ widely.", "Wavevectors q are in the reciprocal axes of the conventional cell.", "The values leave out spin–orbit coupling.", "The remaining notes are on the crystal's structure and ground state.", "r²SCAN puts Cu's and Ag's filled d levels too high, so such a compound's gap is typically 0.6 to 1.1 eV too narrow, and can close."], "caution": "Some of these results are doubtful; see the notes after them.", "values": {"conductivity_W_per_m_K": null}, "structure": {"cell": {"a": 5.567, "c": 11.573}, "sites": [["Ag", "4d", 0, 0.5, 0.25], ["Hg", "2a", 0, 0, 0], ["Si", "2b", 0, 0, 0.5], ["S", "8i", 0.2155, 0.2155, 0.3873]], "relaxed_in": "r²SCAN", "starting_structure": "a calculated one, made by putting other elements into a structure from the Materials Project or the Crystallography Open Database and relaxing it with the learned potential PET-OMat"}, "ground_state": {"method": "r²SCAN", "program": "dft", "energy_above_hull_meV_per_atom": 10, "magnetic_order": "none"}, "notes_on_the_results": {"notes": ["The conductivity isn't settled, since in displacements as large as thermal motion's at 600 K the cubic forces are 31.4% of the harmonic ones, and we trust force constants of the lattice at rest only up to 30%. The fitted force constants give no imaginary phonon.", "Its phonons' widths are on average 22.8% of their frequencies, counting none as over 100%, where we trust this perturbation theory only up to 8%. Without four-phonon scattering, whose calculated rates are unsure once they are so high, the mean width would be 13.3%. The solution itself came to 0.36 W/(m K), as a mean over directions. That and the figures below may be far off, and count as no values. In our tests, crystals that were too anharmonic mostly came out at 0.4 to 0.9 times their measured conductivities, but CuI at 4 times. The force constants were fitted to the forces in 140 randomly displaced supercells, with Born charges found by perturbation theory with r²SCAN.", "By direction, the solution came to 0.38 W/(m K) in the plane of a and b, and 0.33 along c.", "The heat capacity is 1.80 MJ/(m³ K). In displacements as large as classical thermal motion's, the cubic forces are 31% of the harmonic ones. The strongest bonds set that figure, which says little of a loosely held atom. Over all the modes, most of which carry little heat, the phonons' widths are on average 22.8% of their frequencies, and would be 13.3% without four-phonon scattering. Four-phonon collisions make 49% of the scattering of those that carry the heat.", "Half of the heat is carried by phonons below 31 cm⁻¹, and nine tenths below 223, in a spectrum that reaches 522 and whose widest gap runs from 287 to 380. Half is carried by free paths of over 0.85 nm, in modes that hold 1.3% of the heat capacity. Half is carried by phonons that are faster than 1.2 km/s, and half by those that live longer than 0.86 ps. These medians follow whichever modes still carry the heat, so more scattering can raise them.", "By frequency, in steps of 50 cm⁻¹ from zero, the shares of the heat are 66, 13, 1, 7, 7 and 3%, with 4% above 300. By branch, counted from the lowest at each wavevector, the first 6 carry 20, 18, 6, 3, 17 and 5%, and the other 18 together 32%.", "These are the 8 modes with the largest shares of the heat on this mesh of 1,210 wavevectors, each with its number of equivalent wavevectors, its frequency, speed and lifetime, and their joint share: branch 5 at q = (1/11, 0, 1/5), ×8, 29 cm⁻¹, 2.9 km/s, 2.7 ps, 5.9%; branch 2 at q = (1/11, 0, 0), ×4, 11 cm⁻¹, 1.9 km/s, 9.2 ps, 4.7%; branch 1 at q = (1/11, 0, 1/5), ×8, 11 cm⁻¹, 1.3 km/s, 10 ps, 4.1%; branch 1 at q = (1/11, 1/11, 0), ×4, 11 cm⁻¹, 1.3 km/s, 15 ps, 3.1%; branch 1 at q = (1/11, 0, 0), ×4, 9 cm⁻¹, 1.5 km/s, 8.5 ps, 2.6%; branch 2 at q = (1/11, 0, 1/5), ×8, 17 cm⁻¹, 1.8 km/s, 3.0 ps, 2.5%; branch 5 at q = (1/11, 1/11, 1/5), ×8, 38 cm⁻¹, 2.5 km/s, 1.7 ps, 2.3%; branch 3 at q = (1/11, 0, 0), ×4, 21 cm⁻¹, 3.7 km/s, 1.1 ps, 2.0%. The modes nearest Γ also stand for the longer waves that the mesh misses, so their shares, and those of the lowest frequencies, depend on the mesh. The four-phonon rates are sampled at random, so the lifetime and share of a mode that is scattered mostly that way can be far off.", "It would be 49% higher without four-phonon scattering, the same with one isotope of each element, and the same by relaxation times, which treat every collision as resisting the flow. Tunnelling between modes gives 73% of it, or 0.26 W/(m K), which is left out of the shares of the heat above. Our own correction for the longest sound waves, which phono3py's mesh samples poorly, gives 3% of the conductivity. In grains of 100 nm, whose walls scatter every phonon, it is 0.36 W/(m K), or 100% as much. Of the heat in those grains, tunnelling aside, half is carried below 34 cm⁻¹ and nine tenths below 227, and the lowest three branches carry 42%. With the bulk crystal's tunnelling, the conductivity within such a grain is 0.37 W/(m K) along a, 0.37 along b and 0.33 along c. Tunnelling isn't calculated again for the mean values without four-phonon scattering, with one isotope of each element and in grains, but is held at 0.26 W/(m K).", "By the fitted force constants, the lowest optical mode at Γ is 23 cm⁻¹, moving the atoms mostly perpendicular to c, with 46% of its kinetic energy on Ag and 45% on Hg; and the lowest mode of the waves that double the cell, at q = (1/2, 0, 1/2), is 21 cm⁻¹, with 51% of its kinetic energy on Hg and 41% on Ag. Under 40 cm⁻¹ the fit can be off by tens of cm⁻¹, and can hide a weak instability.", "At 600 K its phonons are strongly damped. Heat then also shifts their frequencies, which is left out, and can change the value by a third or more.", "A separate calculation of its harmonic spectrum, by frozen waves, found no imaginary mode at its own wavevectors.", "The remaining notes are on the crystal's structure and ground state.", "The crystal lies 10 meV per atom above another structure of this formula, one built by analogy with a form of Cu₂HgSiS₄, in space group Pmn2_1."]}, "run_times": {"this_property": ["Drawing of randomly displaced supercells: 1 s on 4 vCPUs (AMD EPYC).", "r²SCAN single point, 66 runs: from 8 s (40 atoms, 9 k-points) to 22 s (40 atoms, 24 k-points) on 16 vCPUs (AMD EPYC), summing to 13 min.", "r²SCAN single point, 78 runs: from 10 s (24 atoms, 12 k-points) to 53 s (32 atoms, 12 k-points) on 4 vCPUs, summing to 33 min.", "r²SCAN DFPT permittivity and Born charges with their ground state (8 atoms, 147 k-points, 8×8×8 k-mesh for the density and further k-points of its own for the field's response): 32 s on 16 vCPUs (AMD EPYC).", "phono3py and FourPhonon, phonon Boltzmann transport with three-phonon scattering and randomly sampled four-phonon processes, after a fit of force constants to given forces (8 atoms, 1,210 three-phonon q-points): 2.0 min on 16 vCPUs (AMD EPYC).", "Together these used 6.4 vCPU-hours."]}}